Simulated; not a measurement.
{"formula": "Sc5Co4Al", "space_group": "P4/mmm", "property": "electric field gradients and quadrupole couplings", "method": {"name": "r²SCAN", "program": "dft", "known_error": "In our tests on 74 crystals, none a known magnet or with a U, 83 quadrupole couplings lay typically 10% from the measured ones, but small ones can be far off, and in four salts with nearly degenerate d orbitals Fe's Mössbauer splittings were mostly 1.6 to 3 times too large."}, "notes": ["The gradients are for atoms at rest. Vzz is the tensor's principal value of largest size. A coupling is the size of eQVzz/h, for the isotope's tabulated quadrupole moment Q (Stone, IAEA, INDC(NDS)-0833, 2021). A site's number counts its element's sites in the structure's order.", "The gradients are those of the magnetic state, whose order, uneven filling of the orbitals or slight distortion can give a site a gradient or an asymmetry that the structure's symmetry forbids. Where it makes a site's atoms differ, the largest is given. An NQR line leaves out the hyperfine field of that order, which would split it.", "The remaining notes are on the crystal's structure and ground state.", "r²SCAN puts the magnetic metals Cr, Fe and Co too low in energy beside many of their compounds, so one that has been made can seem unstable, most of all where that element is among its competing phases.", "r²SCAN can give a metal moments that are too large, or that the real one lacks, and can choose the wrong order."], "caution": "Some of these results are doubtful; see the notes after them.", "structure": {"cell": {"a": 3.18, "c": 16.199}, "sites": [["Sc", "1a", 0, 0, 0], ["Sc", "2g", 0, 0, 0.1919], ["Sc", "2g", 0, 0, 0.382], ["Co", "2h", 0.5, 0.5, 0.0971], ["Co", "2h", 0.5, 0.5, 0.2935], ["Al", "1d", 0.5, 0.5, 0.5]], "relaxed_in": "r²SCAN", "starting_structure": "a calculated one from the Alexandria database"}, "values": {"sites": {"Sc1": {"Vzz_1e21_V_per_m2": null}, "Sc2": {"Vzz_1e21_V_per_m2": -0.06, "asymmetry": 0.0, "isotope": "45Sc", "quadrupole_coupling_size_MHz": 0.333, "highest_NQR_line_MHz": 0.071}, "Sc3": {"Vzz_1e21_V_per_m2": 1.01, "asymmetry": 0.0, "isotope": "45Sc", "quadrupole_coupling_size_MHz": 5.36, "highest_NQR_line_MHz": 1.15}, "Co1": {"Vzz_1e21_V_per_m2": -0.29, "asymmetry": 0.0, "isotope": "59Co", "quadrupole_coupling_size_MHz": 2.91, "highest_NQR_line_MHz": 0.623}, "Co2": {"Vzz_1e21_V_per_m2": 0.88, "asymmetry": 0.0, "isotope": "59Co", "quadrupole_coupling_size_MHz": 8.89, "highest_NQR_line_MHz": 1.9}, "Al": {"Vzz_1e21_V_per_m2": -1.03, "asymmetry": 0.0, "Vzz_axis": "along c", "isotope": "27Al", "quadrupole_coupling_size_MHz": 3.65, "highest_NQR_line_MHz": 1.09}}}, "ground_state": {"method": "r²SCAN", "program": "dft", "energy_above_hull_meV_per_atom": 4, "magnetic_order": "antiferromagnetic", "kind_of_order_is_decided_in_this_method": false}, "notes_on_the_results": {"notes": ["In 10²¹ V/m², Vzz comes out as +0.18 (asymmetry 0.00) at Sc1. That isn't given as a value, since it changes much with the k-points.", "By Löwdin's projections, Al's p orbital along the axis of Vzz holds 1.00 electrons, and the two across it 0.82 each on average. These counts move charge from anions to cations, so they compare only between sites with like neighbours, and to about 0.03 electron. In our tests an imbalance of under 0.2 electron followed the gradient poorly.", "At Sc2, Sc3, Co1 and Co2, a coarser mesh of k-points may change the gradient by up to a quarter, or by 0.04 × 10²¹ V/m² where it is small.", "The remaining notes are on the crystal's structure and ground state.", "The magnetic order is undecided, since the lowest states are too close to rank with confidence."]}, "run_times": {"this_property": ["r²SCAN single point with electric field gradients, 2 runs (20 atoms, spin-polarised): 41 s (256 k-points) and 67 s (578 k-points) on 16 vCPUs (AMD EPYC).", "r²SCAN single point (20 atoms, 256 k-points, spin-polarised): 50 s on 16 vCPUs (AMD EPYC).", "Together these used 42 vCPU-minutes."]}}